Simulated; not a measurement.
{"formula": "Mg3In", "space_group": "I4/mmm", "property": "electric field gradients and quadrupole couplings", "method": {"name": "r²SCAN", "program": "dft", "known_error": "In our tests on 74 crystals, 83 quadrupole couplings of various elements lay typically 10% from the measured ones, and within 25% four times in five, though small ones can be far off."}, "notes": ["The gradients are for atoms at rest. Vzz is the tensor's principal value of largest size. A coupling is the size of eQVzz/h, for the isotope's tabulated quadrupole moment Q (Stone, IAEA, INDC(NDS)-0833, 2021). A site's number counts its element's sites in the structure's order.", "Spin–orbit coupling is left out, which can move the gradients at and beside In. In our tests it moved some heavy elements' by next to nothing, and Bi's in Bi₂Se₃ by over half."], "caution": "Some of these results are doubtful; see the notes after them.", "values": {"sites": {"Mg1": {"Vzz_1e21_V_per_m2": -0.32, "asymmetry": 0.0, "isotope": "25Mg", "quadrupole_coupling_size_MHz": 1.53, "highest_NQR_line_MHz": 0.46}, "Mg2": {"Vzz_1e21_V_per_m2": 0.15, "asymmetry": 0.0, "isotope": "25Mg", "quadrupole_coupling_size_MHz": 0.713, "highest_NQR_line_MHz": 0.214}, "In": {"Vzz_1e21_V_per_m2": 3.51, "asymmetry": 0.0, "Vzz_axis": "along c", "isotope": "115In", "quadrupole_coupling_size_MHz": 65.5, "highest_NQR_line_MHz": 10.9}}}, "structure": {"cell": {"a": 4.47, "c": 8.958}, "sites": [["Mg", "2a", 0, 0, 0], ["Mg", "4d", 0, 0.5, 0.25], ["In", "2b", 0, 0, 0.5]], "relaxed_in": "r²SCAN", "starting_structure": "a calculated one from the Alexandria database"}, "ground_state": {"method": "r²SCAN", "program": "dft", "energy_above_hull_meV_per_atom": 15, "magnetic_order": "none"}, "notes_on_the_results": {"notes": ["By Löwdin's projections, In's p orbital along the axis of Vzz holds 1.20 electrons, and the two across it 1.20 each on average. These counts move charge from anions to cations, so they compare only between sites with like neighbours, and to about 0.03 electron. In our tests an imbalance of under 0.2 electron followed the gradient poorly.", "At Mg1 and Mg2, a coarser mesh of k-points may change the gradient by up to a quarter, or by 0.04 × 10²¹ V/m² where it is small.", "The remaining notes are on the crystal's structure and ground state.", "The crystal lies 15 meV per atom above another structure of this formula, one from the Materials Project in space group R-3m."]}, "run_times": {"this_property": ["r²SCAN single point with electric field gradients (4 atoms, 11,664 k-points): 10 s on 16 vCPUs (Intel Xeon).", "r²SCAN single point with electric field gradients (4 atoms, 4,500 k-points): 27 s on 4 vCPUs (Intel Xeon).", "r²SCAN single point (4 atoms, 15×15×15 k-mesh): 35 s on 4 vCPUs (Intel Xeon).", "Together these used 6.8 vCPU-minutes."]}}